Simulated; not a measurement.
{"formula": "BaMg3Au2", "space_group": "P6/mmm", "property": "plasma frequency and Fermi velocity", "method": {"name": "r²SCAN", "program": "The DFT code and BoltzTraP2 26.3.1", "known_error": "In our tests on 28 metals, its plasma frequencies missed the measured ones by 13% in the median and were mostly too high, most of all in the magnets Fe and FeSn, at 1.7 and 2.6 times the measured."}, "notes": ["BoltzTraP2 interpolated the bands from 693 irreducible k-points. The sums over the Fermi surface are at 300 K, without spin–orbit coupling. The plasma frequency is Drude's, unscreened. All electrons are taken to have one mean free path λ, which isn't calculated. Correlations that make electrons heavier are left out."], "values": {"plasma_frequency_eV": 3.88, "rms_fermi_velocity_1e5_m_per_s": 5.58, "resistivity_times_mean_free_path_1e-16_ohm_m2": 20.3, "lowest_plasma_frequency_eV": 2.94, "highest_plasma_frequency_eV": 5.28, "resistivity_times_mean_free_path_along_best_axis_1e-16_ohm_m2": 11.7, "resistivity_times_mean_free_path_along_worst_axis_1e-16_ohm_m2": 32.1}, "structure": {"cell": {"a": 10.658, "c": 4.464}, "sites": [["Ba", "1a", 0, 0, 0], ["Ba", "2d", "1/3", "2/3", 0.5], ["Mg", "3f", 0.5, 0, 0], ["Mg", "6k", 0.2985, 0, 0.5], ["Au", "6l", 0.1898, 0.3796, 0]], "relaxed_in": "r²SCAN", "starting_structure": "a calculated one from the Alexandria database"}, "ground_state": {"method": "r²SCAN", "program": "dft", "energy_above_hull_meV_per_atom": 19, "magnetic_order": "none"}, "notes_on_the_results": {"notes": ["The plasma frequency is 2.94 eV in the ab plane and 5.28 along c, with a root mean square of 3.88. On their own k-mesh, these sums have 0.45 states per eV and atom at the Fermi level.", "The resistivity times λ is 32.1 × 10⁻¹⁶ Ω m² in the ab plane and 11.7 along c, with a harmonic mean of 20.3."]}, "run_times": {"this_property": ["r²SCAN single point with band energies, 9 runs (18 atoms, 144 k-points): from 13 s (bands at 30 k-points) to 50 s (bands at 693 k-points) on 16 vCPUs (AMD EPYC), summing to 4.7 min.", "BoltzTraP2, band interpolation and Boltzmann transport, 5 runs (18 atoms, 11 bands): from 5 s (30 irreducible k-points) to 9 s (693 irreducible k-points) on 4 vCPUs (Intel Xeon), summing to 30 s.", "Together these used 78 vCPU-minutes."]}}